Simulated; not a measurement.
{"material": "amorphous Ta₀.₇B₀.₃O₂.₂ on 4H-SiC", "family": "amorphous insulators on GaN and silicon carbide", "design": {"channel": "4H-SiC", "host": "Ta", "guest": "B", "share": 0.3, "nitrogen": 0}, "what": "one periodic stack of amorphous Ta₀.₇B₀.₃O₂.₂ and 4H-SiC(0001), with two interfaces", "formula": "Ta21B9C120H24O78Si120", "method": "Quenched from the melt with the learned potential PET-MAD, and partly relaxed in r²SCAN with the channel's inner planes held. The barriers use this stack's line-up, HSE06 edges for the channel, and dielectric-dependent PBE0 edges for the vibrating glass. The channel is two mirrored halves, whose backs are capped with hydrogen and face each other across a gap.", "check_against_measurements": {"summary": "Barriers for holes were compared with 18 photoemission values from three groups, mostly of simple oxides on GaN. A change of insulator within one group's values was 0.63 eV off, against 1.03 eV for predicting no change, but among the metal oxides alone it was hardly better than predicting no change. Barriers for electrons failed the same check (1.6 eV off, no better than no change), and oxynitrides, the interface's own dipole and the other properties are unchecked.", "properties": {"barrier for holes": {"bar": "missed, with an error in a change of 0.63 eV, where 0.5 was allowed and predicting no change gives 1.03", "least_change_taken_as_resolved": "0.65 eV"}}, "failed": {"barrier for electrons": "an error in a change of 1.63 eV, against a bar of 0.50 and 1.60 for predicting no change"}}, "known_limit": "Against 12 measured cases on GaN and SiC, ten of this method's conduction edges were within about 0.8 eV, as often high as low. MgO's was about 3 eV too low, and that of an oxide of Al and Ti 1.5 eV too high. So a change in the barrier for electrons between insulators was no better than predicting none.", "caveats": ["By our own rule, a cell is partly crystallised if its cations' strongest Bragg peak is over half a perfect crystal's. Glassy ones have 0.15 to 0.4 of it, and some lie between.", "The hybrid's gaps of these glasses can miss those of real films by about 2 eV either way. Silica's is 9.9 eV against a measured 8.9 (Afanas'ev and Stesmans, 2000), and MgO's barriers on GaN are 2.3 eV for holes and 0.1 for electrons, against a measured 1.2 and 2.8 (Supardan and colleagues, 2019)."], "quench_ps": 13.8, "partly_crystallised": false, "strongest_bragg_peak_of_the_cations": 0.288, "barriers_ev": {"electrons": 1.094, "holes": 1.772}, "r2scan_gap_at_one_k_point_ev": 2.703, "largest_force_left_ev_angstrom": 0.122, "structure_from_learned_potential": {"lattice_angstrom": [[9.228, 5.328, 0.0], [-9.228, 5.328, 0.0], [0.0, 0.0, 45.262]], "sites_fractional": [["Si", 0.0015, 0.5002, 0.6042], ["Si", 0.1693, 0.8356, 0.6068], ["Si", 0.0, 0.0025, 0.6051], ["Si", 0.1655, 0.335, 0.6051], ["Si", 0.331, 0.6656, 0.6048], ["Si", 0.3372, 0.1728, 0.6056], ["Si", 0.496, 0.4944, 0.6054], ["Si", 0.6666, 0.8334, 0.6048], ["Si", 0.4999, 0.9982, 0.6053], ["Si", 0.6704, 0.3373, 0.6038], ["Si", 0.8308, 0.6616, 0.605], ["Si", 0.8292, 0.1626, 0.6069], ["C", 0.1668, 0.6698, 0.5912], ["C", 0.3336, 0.0024, 0.5927], ["C", 0.1678, 0.1683, 0.5919], ["C", 0.3329, 0.4996, 0.5912], ["C", 0.4988, 0.8317, 0.5911], ["C", 0.5022, 0.3339, 0.5905], ["C", 0.6644, 0.6639, 0.5924], ["C", 0.8336, 0.9999, 0.5912], ["C", 0.6657, 0.167, 0.5919], ["C", 0.8361, 0.5011, 0.5901], ["C", 0.9995, 0.8329, 0.5933], ["C", 0.997, 0.3301, 0.5917], ["Si", 0.1667, 0.6677, 0.5498], ["Si", 0.3334, 0.0004, 0.5503], ["Si", 0.1668, 0.1672, 0.55], ["Si", 0.3333, 0.5, 0.5497], ["Si", 0.4996, 0.8329, 0.5498], ["Si", 0.5002, 0.3333, 0.5494], ["Si", 0.6659, 0.6659, 0.5502], ["Si", 0.8336, 0.0004, 0.5498], ["Si", 0.6666, 0.1667, 0.5501], ["Si", 0.834, 0.5002, 0.5492], ["Si", 0.9999, 0.833, 0.5504], ["Si", 0.999, 0.3322, 0.55], ["C", 0.1667, 0.5, 0.536], ["C", 0.3333, 0.8333, 0.536], ["C", 0.1667, 1.0, 0.536], ["C", 0.3333, 0.3333, 0.536], ["C", 0.5, 0.6667, 0.536], ["C", 0.5, 0.1667, 0.536], ["C", 0.6667, 0.5, 0.536], ["C", 0.8333, 0.8333, 0.536], ["C", 0.6667, 1.0, 0.536], ["C", 0.8333, 0.3333, 0.536], ["C", 0.0, 0.6667, 0.536], ["C", 0.0, 0.1667, 0.536], ["Si", 0.1667, 0.5, 0.4942], ["Si", 0.3333, 0.8333, 0.4942], ["Si", 0.1667, 1.0, 0.4942], ["Si", 0.3333, 0.3333, 0.4942], ["Si", 0.5, 0.6667, 0.4942], ["Si", 0.5, 0.1667, 0.4942], ["Si", 0.6667, 0.5, 0.4942], ["Si", 0.8333, 0.8333, 0.4942], ["Si", 0.6667, 1.0, 0.4942], ["Si", 0.8333, 0.3333, 0.4942], ["Si", 0.0, 0.6667, 0.4942], ["Si", 0.0, 0.1667, 0.4942], ["C", 0.1667, 0.6667, 0.4803], ["C", 0.3333, 0.0, 0.4803], ["C", 0.1667, 0.1667, 0.4803], ["C", 0.3333, 0.5, 0.4803], ["C", 0.5, 0.8333, 0.4803], ["C", 0.5, 0.3333, 0.4803], ["C", 0.6667, 0.6667, 0.4803], ["C", 0.8333, 0.0, 0.4803], ["C", 0.6667, 0.1667, 0.4803], ["C", 0.8333, 0.5, 0.4803], ["C", 0.0, 0.8333, 0.4803], ["C", 0.0, 0.3333, 0.4803], ["Si", 0.1667, 0.6667, 0.4386], ["Si", 0.3333, 0.0, 0.4386], ["Si", 0.1667, 0.1667, 0.4386], ["Si", 0.3333, 0.5, 0.4386], ["Si", 0.5, 0.8333, 0.4386], ["Si", 0.5, 0.3333, 0.4386], ["Si", 0.6667, 0.6667, 0.4386], ["Si", 0.8333, 0.0, 0.4386], ["Si", 0.6667, 0.1667, 0.4386], ["Si", 0.8333, 0.5, 0.4386], ["Si", 0.0, 0.8333, 0.4386], ["Si", 0.0, 0.3333, 0.4386], ["C", 1.0, 0.5, 0.4248], ["C", 0.1667, 0.8333, 0.4248], ["C", 0.0, 0.0, 0.4248], ["C", 0.1667, 0.3333, 0.4248], ["C", 0.3333, 0.6667, 0.4248], ["C", 0.3333, 0.1667, 0.4248], ["C", 0.5, 0.5, 0.4248], ["C", 0.6667, 0.8333, 0.4248], ["C", 0.5, 1.0, 0.4248], ["C", 0.6667, 0.3333, 0.4248], ["C", 0.8333, 0.6667, 0.4248], ["C", 0.8333, 0.1667, 0.4248], ["Si", 1.0, 0.5, 0.3829], ["Si", 0.1667, 0.8333, 0.3829], ["Si", 0.0, 0.0, 0.3829], ["Si", 0.1667, 0.3333, 0.3829], ["Si", 0.3333, 0.6667, 0.3829], ["Si", 0.3333, 0.1667, 0.3829], ["Si", 0.5, 0.5, 0.3829], ["Si", 0.6667, 0.8333, 0.3829], ["Si", 0.5, 1.0, 0.3829], ["Si", 0.6667, 0.3333, 0.3829], ["Si", 0.8333, 0.6667, 0.3829], ["Si", 0.8333, 0.1667, 0.3829], ["C", 0.1667, 0.6667, 0.369], ["C", 0.3333, 0.0, 0.369], ["C", 0.1667, 0.1667, 0.369], ["C", 0.3333, 0.5, 0.369], ["C", 0.5, 0.8333, 0.369], ["C", 0.5, 0.3333, 0.369], ["C", 0.6667, 0.6667, 0.369], ["C", 0.8333, 0.0, 0.369], ["C", 0.6667, 0.1667, 0.369], ["C", 0.8333, 0.5, 0.369], ["C", 0.0, 0.8333, 0.369], ["C", 0.0, 0.3333, 0.369], ["H", 0.1667, 0.6667, 0.3454], ["H", 0.3333, 0.0, 0.3454], ["H", 0.1667, 0.1667, 0.3454], ["H", 0.3333, 0.5, 0.3454], ["H", 0.5, 0.8333, 0.3454], ["H", 0.5, 0.3333, 0.3454], ["H", 0.6667, 0.6667, 0.3454], ["H", 0.8333, 0.0, 0.3454], ["H", 0.6667, 0.1667, 0.3454], ["H", 0.8333, 0.5, 0.3454], ["H", 0.0, 0.8333, 0.3454], ["H", 0.0, 0.3333, 0.3454], ["Si", 0.0042, 0.5016, 0.9996], ["Si", 0.1657, 0.8368, 0.001], ["Si", 0.9943, 0.0032, 0.9994], ["Si", 0.1643, 0.3363, 0.0006], ["Si", 0.3354, 0.6742, 0.0013], ["Si", 0.3328, 0.1674, 0.0001], ["Si", 0.4996, 0.5059, 0.9988], ["Si", 0.6681, 0.841, 0.0003], ["Si", 0.4978, 0.0003, 0.0014], ["Si", 0.6623, 0.3354, 0.0001], ["Si", 0.8404, 0.6681, 0.9978], ["Si", 0.8301, 0.1701, 0.0013], ["C", 0.166, 0.6693, 0.0143], ["C", 0.3318, 0.0018, 0.0145], ["C", 0.1652, 0.1682, 0.0126], ["C", 0.3332, 0.5038, 0.0133], ["C", 0.5016, 0.8364, 0.0152], ["C", 0.4973, 0.3378, 0.0136], ["C", 0.6706, 0.6704, 0.0114], ["C", 0.8324, 0.0043, 0.015], ["C", 0.6632, 0.1697, 0.0141], ["C", 0.8345, 0.5001, 0.0126], ["C", 0.9985, 0.8373, 0.0133], ["C", 0.9992, 0.3358, 0.0144], ["Si", 0.1663, 0.6669, 0.0559], ["Si", 0.333, 0.0002, 0.056], ["Si", 0.1662, 0.1666, 0.0552], ["Si", 0.3336, 0.5005, 0.0555], ["Si", 0.5005, 0.834, 0.0562], ["Si", 0.4994, 0.3344, 0.0555], ["Si", 0.6678, 0.6672, 0.0547], ["Si", 0.8332, 0.0005, 0.056], ["Si", 0.666, 0.1672, 0.0558], ["Si", 0.8337, 0.5, 0.0551], ["Si", 0.9992, 0.834, 0.0553], ["Si", 0.9998, 0.334, 0.0559], ["C", 0.1667, 0.5, 0.0694], ["C", 0.3333, 0.8333, 0.0694], ["C", 0.1667, 1.0, 0.0694], ["C", 0.3333, 0.3333, 0.0694], ["C", 0.5, 0.6667, 0.0694], ["C", 0.5, 0.1667, 0.0694], ["C", 0.6667, 0.5, 0.0694], ["C", 0.8333, 0.8333, 0.0694], ["C", 0.6667, 1.0, 0.0694], ["C", 0.8333, 0.3333, 0.0694], ["C", 0.0, 0.6667, 0.0694], ["C", 0.0, 0.1667, 0.0694], ["Si", 0.1667, 0.5, 0.1113], ["Si", 0.3333, 0.8333, 0.1113], ["Si", 0.1667, 1.0, 0.1113], ["Si", 0.3333, 0.3333, 0.1113], ["Si", 0.5, 0.6667, 0.1113], ["Si", 0.5, 0.1667, 0.1113], ["Si", 0.6667, 0.5, 0.1113], ["Si", 0.8333, 0.8333, 0.1113], ["Si", 0.6667, 1.0, 0.1113], ["Si", 0.8333, 0.3333, 0.1113], ["Si", 0.0, 0.6667, 0.1113], ["Si", 0.0, 0.1667, 0.1113], ["C", 0.1667, 0.6667, 0.1252], ["C", 0.3333, 0.0, 0.1252], ["C", 0.1667, 0.1667, 0.1252], ["C", 0.3333, 0.5, 0.1252], ["C", 0.5, 0.8333, 0.1252], ["C", 0.5, 0.3333, 0.1252], ["C", 0.6667, 0.6667, 0.1252], ["C", 0.8333, 0.0, 0.1252], ["C", 0.6667, 0.1667, 0.1252], ["C", 0.8333, 0.5, 0.1252], ["C", 0.0, 0.8333, 0.1252], ["C", 0.0, 0.3333, 0.1252], ["Si", 0.1667, 0.6667, 0.1669], ["Si", 0.3333, 0.0, 0.1669], ["Si", 0.1667, 0.1667, 0.1669], ["Si", 0.3333, 0.5, 0.1669], ["Si", 0.5, 0.8333, 0.1669], ["Si", 0.5, 0.3333, 0.1669], ["Si", 0.6667, 0.6667, 0.1669], ["Si", 0.8333, 0.0, 0.1669], ["Si", 0.6667, 0.1667, 0.1669], ["Si", 0.8333, 0.5, 0.1669], ["Si", 0.0, 0.8333, 0.1669], ["Si", 0.0, 0.3333, 0.1669], ["C", 1.0, 0.5, 0.1807], ["C", 0.1667, 0.8333, 0.1807], ["C", 0.0, 0.0, 0.1807], ["C", 0.1667, 0.3333, 0.1807], ["C", 0.3333, 0.6667, 0.1807], ["C", 0.3333, 0.1667, 0.1807], ["C", 0.5, 0.5, 0.1807], ["C", 0.6667, 0.8333, 0.1807], ["C", 0.5, 1.0, 0.1807], ["C", 0.6667, 0.3333, 0.1807], ["C", 0.8333, 0.6667, 0.1807], ["C", 0.8333, 0.1667, 0.1807], ["Si", 1.0, 0.5, 0.2225], ["Si", 0.1667, 0.8333, 0.2225], ["Si", 0.0, 0.0, 0.2225], ["Si", 0.1667, 0.3333, 0.2225], ["Si", 0.3333, 0.6667, 0.2225], ["Si", 0.3333, 0.1667, 0.2225], ["Si", 0.5, 0.5, 0.2225], ["Si", 0.6667, 0.8333, 0.2225], ["Si", 0.5, 1.0, 0.2225], ["Si", 0.6667, 0.3333, 0.2225], ["Si", 0.8333, 0.6667, 0.2225], ["Si", 0.8333, 0.1667, 0.2225], ["C", 0.1667, 0.6667, 0.2364], ["C", 0.3333, 0.0, 0.2364], ["C", 0.1667, 0.1667, 0.2364], ["C", 0.3333, 0.5, 0.2364], ["C", 0.5, 0.8333, 0.2364], ["C", 0.5, 0.3333, 0.2364], ["C", 0.6667, 0.6667, 0.2364], ["C", 0.8333, 0.0, 0.2364], ["C", 0.6667, 0.1667, 0.2364], ["C", 0.8333, 0.5, 0.2364], ["C", 0.0, 0.8333, 0.2364], ["C", 0.0, 0.3333, 0.2364], ["H", 0.1667, 0.6667, 0.2601], ["H", 0.3333, 0.0, 0.2601], ["H", 0.1667, 0.1667, 0.2601], ["H", 0.3333, 0.5, 0.2601], ["H", 0.5, 0.8333, 0.2601], ["H", 0.5, 0.3333, 0.2601], ["H", 0.6667, 0.6667, 0.2601], ["H", 0.8333, 0.0, 0.2601], ["H", 0.6667, 0.1667, 0.2601], ["H", 0.8333, 0.5, 0.2601], ["H", 0.0, 0.8333, 0.2601], ["H", 0.0, 0.3333, 0.2601], ["O", 0.3446, 0.1642, 0.9639], ["O", 0.9722, 0.7429, 0.905], ["O", 0.6636, 0.2427, 0.9117], ["B", 0.064, 0.6425, 0.7834], ["Ta", 0.3204, 0.1634, 0.7925], ["Ta", 0.9865, 0.021, 0.6824], ["O", 0.8114, 0.3354, 0.7307], ["O", 0.8052, 0.9849, 0.6923], ["B", 0.9575, 0.4641, 0.8793], ["B", 0.7717, 0.4311, 0.8418], ["Ta", 0.8125, 0.3221, 0.6916], ["O", 0.3048, 0.2098, 0.7479], ["O", 0.3467, 0.6954, 0.9656], ["O", 0.1424, 0.1972, 0.7934], ["O", 0.3951, 0.3324, 0.6861], ["O", 0.7515, 0.4927, 0.8175], ["O", 0.2623, 0.4556, 0.9124], ["O", 0.3061, 0.6481, 0.6404], ["O", 0.0222, 0.8728, 0.6957], ["Ta", 0.3014, 0.3397, 0.7229], ["Ta", 0.0421, 0.0738, 0.8301], ["O", 0.2295, 0.7489, 0.919], ["O", 0.819, 0.633, 0.6411], ["B", 0.5941, 0.0981, 0.9109], ["B", 0.5976, 0.2051, 0.8244], ["Ta", 0.6362, 0.9659, 0.6678], ["O", 0.8078, 0.1407, 0.6423], ["O", 0.4975, 0.5193, 0.962], ["O", 0.1936, 0.0402, 0.8242], ["O", 0.8013, 0.8965, 0.9083], ["O", 0.0124, 0.7115, 0.8017], ["O", 0.7866, 0.6302, 0.7659], ["Ta", 0.8322, 0.7068, 0.8057], ["Ta", 0.4757, 0.5415, 0.9213], ["Ta", 0.0841, 0.3868, 0.9297], ["O", 0.1183, 0.6352, 0.6898], ["O", 0.6572, 0.1541, 0.8041], ["O", 0.6543, 0.136, 0.6881], ["Ta", 0.1614, 0.4971, 0.666], ["B", 0.0397, 0.2976, 0.8513], ["O", 0.4861, 0.9909, 0.9656], ["O", 0.6742, 0.8657, 0.9644], ["O", 0.1579, 0.8279, 0.9649], ["O", 0.1822, 0.8496, 0.6435], ["O", 0.4918, 0.4937, 0.7367], ["O", 0.6064, 0.6455, 0.7965], ["O", 0.1643, 0.7256, 0.7625], ["O", 0.8274, 0.1713, 0.9655], ["O", 0.4629, 0.1801, 0.8213], ["Ta", 0.3645, 0.8642, 0.7566], ["O", 0.9722, 0.9464, 0.8641], ["O", 0.8802, 0.5083, 0.8632], ["O", 0.3373, 0.015, 0.7727], ["O", 0.9665, 0.1998, 0.9176], ["O", 0.4796, 0.4642, 0.6413], ["O", 0.5752, 0.0207, 0.7475], ["Ta", 0.4375, 0.6539, 0.8105], ["O", 0.4304, 0.3727, 0.7952], ["O", 0.0267, 0.5092, 0.9624], ["O", 0.6365, 0.0015, 0.9173], ["O", 0.9688, 0.0061, 0.9633], ["O", 0.3108, 0.9126, 0.7118], ["O", 0.8751, 0.6616, 0.9622], ["O", 0.2508, 0.4923, 0.8061], ["Ta", 0.0352, 0.6797, 0.9369], ["O", 0.6693, 0.8444, 0.6404], ["O", 0.4969, 0.7998, 0.6881], ["O", 0.5043, 0.983, 0.641], ["Ta", 0.4959, 0.228, 0.9348], ["O", 0.6394, 0.3337, 0.964], ["O", 0.6096, 0.3124, 0.7632], ["O", 0.1156, 0.2333, 0.8597], ["O", 0.8898, 0.2098, 0.7683], ["O", 0.348, 0.2008, 0.6415], ["Ta", 0.5893, 0.4765, 0.769], ["O", 0.6516, 0.6131, 0.9026], ["O", 0.9873, 0.4971, 0.9099], ["O", 0.1209, 0.1838, 0.7006], ["O", 0.7941, 0.4895, 0.6832], ["O", 0.4469, 0.3415, 0.9134], ["O", 0.9961, 0.3436, 0.6867], ["O", 0.1676, 0.3514, 0.6412], ["Ta", 0.078, 0.349, 0.784], ["O", 0.0063, 0.0133, 0.6415], ["O", 0.8973, 0.9108, 0.8069], ["O", 0.153, 0.3442, 0.9647], ["B", 0.7674, 0.5006, 0.6544], ["O", 0.3899, 0.7188, 0.7343], ["O", 0.1785, 0.382, 0.7474], ["Ta", 0.8248, 0.0194, 0.9392], ["B", 0.4046, 0.6888, 0.7065], ["O", 0.4392, 0.0353, 0.9133], ["O", 0.4627, 0.6924, 0.8481], ["Ta", 0.4177, 0.8383, 0.9343], ["O", 0.6903, 0.3667, 0.64], ["O", 0.4251, 0.808, 0.7913], ["O", 0.4799, 0.7206, 0.9161], ["O", 0.0207, 0.498, 0.7854], ["O", 0.0098, 0.5002, 0.64], ["O", 0.0255, 0.3915, 0.8701], ["O", 0.6867, 0.2865, 0.8474], ["B", 0.4069, 0.3329, 0.6567], ["Ta", 0.8365, 0.7739, 0.8835], ["O", 0.973, 0.2495, 0.8241], ["Ta", 0.1659, 0.8223, 0.6854], ["Ta", 0.7045, 0.1942, 0.7641], ["O", 0.3167, 0.5459, 0.6953], ["O", 0.7667, 0.6974, 0.8467]]}, "structure_after_r2scan": {"lattice_angstrom": [[9.228, 5.328, 0.0], [-9.228, 5.328, 0.0], [0.0, 0.0, 45.262]], "sites_fractional": [["Si", 0.0005, 0.4985, 0.6042], ["Si", 0.1699, 0.835, 0.6073], ["Si", 0.9994, 0.0004, 0.6053], ["Si", 0.1641, 0.3331, 0.6053], ["Si", 0.33, 0.6638, 0.6051], ["Si", 0.3366, 0.1709, 0.6053], ["Si", 0.4955, 0.493, 0.6052], ["Si", 0.6663, 0.8312, 0.6046], ["Si", 0.5, 0.9974, 0.6056], ["Si", 0.6694, 0.3356, 0.6039], ["Si", 0.8303, 0.6599, 0.6054], ["Si", 0.8285, 0.16, 0.6067], ["C", 0.1663, 0.6685, 0.5915], ["C", 0.3339, 0.0012, 0.5928], ["C", 0.1669, 0.1668, 0.5921], ["C", 0.3321, 0.4982, 0.5915], ["C", 0.4981, 0.8303, 0.5915], ["C", 0.5017, 0.3325, 0.5904], ["C", 0.6642, 0.6623, 0.5925], ["C", 0.8334, 0.9978, 0.5911], ["C", 0.6654, 0.1657, 0.592], ["C", 0.8356, 0.4996, 0.5902], ["C", 0.9995, 0.8313, 0.5937], ["C", 0.9963, 0.3286, 0.5918], ["Si", 0.1666, 0.6675, 0.55], ["Si", 0.3335, 0.0002, 0.5504], ["Si", 0.1666, 0.167, 0.5501], ["Si", 0.3331, 0.4997, 0.5499], ["Si", 0.4993, 0.8325, 0.5499], ["Si", 0.5002, 0.333, 0.5494], ["Si", 0.6659, 0.6655, 0.5502], ["Si", 0.8336, 0.0, 0.5498], ["Si", 0.6665, 0.1665, 0.5501], ["Si", 0.834, 0.5, 0.5493], ["Si", 0.9999, 0.8326, 0.5506], ["Si", 0.9988, 0.3318, 0.5501], ["C", 0.1667, 0.5, 0.536], ["C", 0.3333, 0.8333, 0.536], ["C", 0.1667, 1.0, 0.536], ["C", 0.3333, 0.3333, 0.536], ["C", 0.5, 0.6667, 0.536], ["C", 0.5, 0.1667, 0.536], ["C", 0.6667, 0.5, 0.536], ["C", 0.8333, 0.8333, 0.536], ["C", 0.6667, 1.0, 0.536], ["C", 0.8333, 0.3333, 0.536], ["C", 0.0, 0.6667, 0.536], ["C", 0.0, 0.1667, 0.536], ["Si", 0.1667, 0.5, 0.4942], ["Si", 0.3333, 0.8333, 0.4942], ["Si", 0.1667, 1.0, 0.4942], ["Si", 0.3333, 0.3333, 0.4942], ["Si", 0.5, 0.6667, 0.4942], ["Si", 0.5, 0.1667, 0.4942], ["Si", 0.6667, 0.5, 0.4942], ["Si", 0.8333, 0.8333, 0.4942], ["Si", 0.6667, 1.0, 0.4942], ["Si", 0.8333, 0.3333, 0.4942], ["Si", 0.0, 0.6667, 0.4942], ["Si", 0.0, 0.1667, 0.4942], ["C", 0.1667, 0.6667, 0.4803], ["C", 0.3333, 0.0, 0.4803], ["C", 0.1667, 0.1667, 0.4803], ["C", 0.3333, 0.5, 0.4803], ["C", 0.5, 0.8333, 0.4803], ["C", 0.5, 0.3333, 0.4803], ["C", 0.6667, 0.6667, 0.4803], ["C", 0.8333, 0.0, 0.4803], ["C", 0.6667, 0.1667, 0.4803], ["C", 0.8333, 0.5, 0.4803], ["C", 0.0, 0.8333, 0.4803], ["C", 0.0, 0.3333, 0.4803], ["Si", 0.1667, 0.6667, 0.4386], ["Si", 0.3333, 0.0, 0.4386], ["Si", 0.1667, 0.1667, 0.4386], ["Si", 0.3333, 0.5, 0.4386], ["Si", 0.5, 0.8333, 0.4386], ["Si", 0.5, 0.3333, 0.4386], ["Si", 0.6667, 0.6667, 0.4386], ["Si", 0.8333, 0.0, 0.4386], ["Si", 0.6667, 0.1667, 0.4386], ["Si", 0.8333, 0.5, 0.4386], ["Si", 0.0, 0.8333, 0.4386], ["Si", 0.0, 0.3333, 0.4386], ["C", 1.0, 0.5, 0.4248], ["C", 0.1667, 0.8333, 0.4248], ["C", 0.0, 0.0, 0.4248], ["C", 0.1667, 0.3333, 0.4248], ["C", 0.3333, 0.6667, 0.4248], ["C", 0.3333, 0.1667, 0.4248], ["C", 0.5, 0.5, 0.4248], ["C", 0.6667, 0.8333, 0.4248], ["C", 0.5, 1.0, 0.4248], ["C", 0.6667, 0.3333, 0.4248], ["C", 0.8333, 0.6667, 0.4248], ["C", 0.8333, 0.1667, 0.4248], ["Si", 1.0, 0.5, 0.3829], ["Si", 0.1667, 0.8333, 0.3829], ["Si", 0.0, 0.0, 0.3829], ["Si", 0.1667, 0.3333, 0.3829], ["Si", 0.3333, 0.6667, 0.3829], ["Si", 0.3333, 0.1667, 0.3829], ["Si", 0.5, 0.5, 0.3829], ["Si", 0.6667, 0.8333, 0.3829], ["Si", 0.5, 1.0, 0.3829], ["Si", 0.6667, 0.3333, 0.3829], ["Si", 0.8333, 0.6667, 0.3829], ["Si", 0.8333, 0.1667, 0.3829], ["C", 0.1667, 0.6667, 0.369], ["C", 0.3333, 0.0, 0.369], ["C", 0.1667, 0.1667, 0.369], ["C", 0.3333, 0.5, 0.369], ["C", 0.5, 0.8333, 0.369], ["C", 0.5, 0.3333, 0.369], ["C", 0.6667, 0.6667, 0.369], ["C", 0.8333, 0.0, 0.369], ["C", 0.6667, 0.1667, 0.369], ["C", 0.8333, 0.5, 0.369], ["C", 0.0, 0.8333, 0.369], ["C", 0.0, 0.3333, 0.369], ["H", 0.1667, 0.6667, 0.3454], ["H", 0.3333, 0.0, 0.3454], ["H", 0.1667, 0.1667, 0.3454], ["H", 0.3333, 0.5, 0.3454], ["H", 0.5, 0.8333, 0.3454], ["H", 0.5, 0.3333, 0.3454], ["H", 0.6667, 0.6667, 0.3454], ["H", 0.8333, 0.0, 0.3454], ["H", 0.6667, 0.1667, 0.3454], ["H", 0.8333, 0.5, 0.3454], ["H", 0.0, 0.8333, 0.3454], ["H", 0.0, 0.3333, 0.3454], ["Si", 0.0048, 0.4993, 0.9999], ["Si", 0.1666, 0.8349, 0.001], ["Si", 0.9953, 0.0004, 0.9997], ["Si", 0.1654, 0.3344, 0.0006], ["Si", 0.3364, 0.6722, 0.0015], ["Si", 0.3335, 0.1653, 0.0001], ["Si", 0.5005, 0.504, 0.9986], ["Si", 0.6684, 0.8385, 0.0003], ["Si", 0.4988, 0.9987, 0.0011], ["Si", 0.6634, 0.3333, 0.0001], ["Si", 0.8418, 0.6661, 0.9978], ["Si", 0.8314, 0.1677, 0.0009], ["C", 0.1669, 0.6677, 0.0144], ["C", 0.3329, 0.0001, 0.0145], ["C", 0.1662, 0.1665, 0.0127], ["C", 0.3341, 0.5021, 0.0133], ["C", 0.5023, 0.8351, 0.0152], ["C", 0.4982, 0.3363, 0.0135], ["C", 0.6714, 0.6686, 0.0113], ["C", 0.8331, 0.0022, 0.015], ["C", 0.6647, 0.1678, 0.0139], ["C", 0.8349, 0.4981, 0.0127], ["C", 0.9997, 0.8353, 0.0134], ["C", 0.9999, 0.3336, 0.0144], ["Si", 0.1665, 0.6666, 0.0558], ["Si", 0.333, 0.9998, 0.0559], ["Si", 0.1664, 0.1663, 0.0552], ["Si", 0.3337, 0.5002, 0.0554], ["Si", 0.5007, 0.8339, 0.0561], ["Si", 0.4994, 0.334, 0.0553], ["Si", 0.668, 0.6669, 0.0546], ["Si", 0.8331, 0.0002, 0.056], ["Si", 0.6662, 0.1667, 0.0556], ["Si", 0.8337, 0.4995, 0.0551], ["Si", 0.9994, 0.8335, 0.0553], ["Si", 0.9997, 0.3335, 0.0558], ["C", 0.1667, 0.5, 0.0694], ["C", 0.3333, 0.8333, 0.0694], ["C", 0.1667, 1.0, 0.0694], ["C", 0.3333, 0.3333, 0.0694], ["C", 0.5, 0.6667, 0.0694], ["C", 0.5, 0.1667, 0.0694], ["C", 0.6667, 0.5, 0.0694], ["C", 0.8333, 0.8333, 0.0694], ["C", 0.6667, 1.0, 0.0694], ["C", 0.8333, 0.3333, 0.0694], ["C", 0.0, 0.6667, 0.0694], ["C", 0.0, 0.1667, 0.0694], ["Si", 0.1667, 0.5, 0.1113], ["Si", 0.3333, 0.8333, 0.1113], ["Si", 0.1667, 1.0, 0.1113], ["Si", 0.3333, 0.3333, 0.1113], ["Si", 0.5, 0.6667, 0.1113], ["Si", 0.5, 0.1667, 0.1113], ["Si", 0.6667, 0.5, 0.1113], ["Si", 0.8333, 0.8333, 0.1113], ["Si", 0.6667, 1.0, 0.1113], ["Si", 0.8333, 0.3333, 0.1113], ["Si", 0.0, 0.6667, 0.1113], ["Si", 0.0, 0.1667, 0.1113], ["C", 0.1667, 0.6667, 0.1252], ["C", 0.3333, 0.0, 0.1252], ["C", 0.1667, 0.1667, 0.1252], ["C", 0.3333, 0.5, 0.1252], ["C", 0.5, 0.8333, 0.1252], ["C", 0.5, 0.3333, 0.1252], ["C", 0.6667, 0.6667, 0.1252], ["C", 0.8333, 0.0, 0.1252], ["C", 0.6667, 0.1667, 0.1252], ["C", 0.8333, 0.5, 0.1252], ["C", 0.0, 0.8333, 0.1252], ["C", 0.0, 0.3333, 0.1252], ["Si", 0.1667, 0.6667, 0.1669], ["Si", 0.3333, 0.0, 0.1669], ["Si", 0.1667, 0.1667, 0.1669], ["Si", 0.3333, 0.5, 0.1669], ["Si", 0.5, 0.8333, 0.1669], ["Si", 0.5, 0.3333, 0.1669], ["Si", 0.6667, 0.6667, 0.1669], ["Si", 0.8333, 0.0, 0.1669], ["Si", 0.6667, 0.1667, 0.1669], ["Si", 0.8333, 0.5, 0.1669], ["Si", 0.0, 0.8333, 0.1669], ["Si", 0.0, 0.3333, 0.1669], ["C", 1.0, 0.5, 0.1807], ["C", 0.1667, 0.8333, 0.1807], ["C", 0.0, 0.0, 0.1807], ["C", 0.1667, 0.3333, 0.1807], ["C", 0.3333, 0.6667, 0.1807], ["C", 0.3333, 0.1667, 0.1807], ["C", 0.5, 0.5, 0.1807], ["C", 0.6667, 0.8333, 0.1807], ["C", 0.5, 1.0, 0.1807], ["C", 0.6667, 0.3333, 0.1807], ["C", 0.8333, 0.6667, 0.1807], ["C", 0.8333, 0.1667, 0.1807], ["Si", 1.0, 0.5, 0.2225], ["Si", 0.1667, 0.8333, 0.2225], ["Si", 0.0, 0.0, 0.2225], ["Si", 0.1667, 0.3333, 0.2225], ["Si", 0.3333, 0.6667, 0.2225], ["Si", 0.3333, 0.1667, 0.2225], ["Si", 0.5, 0.5, 0.2225], ["Si", 0.6667, 0.8333, 0.2225], ["Si", 0.5, 1.0, 0.2225], ["Si", 0.6667, 0.3333, 0.2225], ["Si", 0.8333, 0.6667, 0.2225], ["Si", 0.8333, 0.1667, 0.2225], ["C", 0.1667, 0.6667, 0.2364], ["C", 0.3333, 0.0, 0.2364], ["C", 0.1667, 0.1667, 0.2364], ["C", 0.3333, 0.5, 0.2364], ["C", 0.5, 0.8333, 0.2364], ["C", 0.5, 0.3333, 0.2364], ["C", 0.6667, 0.6667, 0.2364], ["C", 0.8333, 0.0, 0.2364], ["C", 0.6667, 0.1667, 0.2364], ["C", 0.8333, 0.5, 0.2364], ["C", 0.0, 0.8333, 0.2364], ["C", 0.0, 0.3333, 0.2364], ["H", 0.1667, 0.6667, 0.2601], ["H", 0.3333, 0.0, 0.2601], ["H", 0.1667, 0.1667, 0.2601], ["H", 0.3333, 0.5, 0.2601], ["H", 0.5, 0.8333, 0.2601], ["H", 0.5, 0.3333, 0.2601], ["H", 0.6667, 0.6667, 0.2601], ["H", 0.8333, 0.0, 0.2601], ["H", 0.6667, 0.1667, 0.2601], ["H", 0.8333, 0.5, 0.2601], ["H", 0.0, 0.8333, 0.2601], ["H", 0.0, 0.3333, 0.2601], ["O", 0.3458, 0.1602, 0.964], ["O", 0.9781, 0.7313, 0.9047], ["O", 0.6735, 0.2344, 0.9136], ["B", 0.0634, 0.6222, 0.7833], ["Ta", 0.338, 0.1642, 0.7906], ["Ta", 0.9904, 0.0175, 0.6827], ["O", 0.7891, 0.3335, 0.7358], ["O", 0.8078, 0.9769, 0.6922], ["B", 0.9711, 0.4536, 0.8792], ["B", 0.7813, 0.4231, 0.8433], ["Ta", 0.808, 0.3239, 0.6964], ["O", 0.315, 0.2106, 0.7468], ["O", 0.3503, 0.6935, 0.9658], ["O", 0.1511, 0.1867, 0.7921], ["O", 0.4001, 0.3281, 0.6858], ["O", 0.7596, 0.4814, 0.8187], ["O", 0.2675, 0.4433, 0.912], ["O", 0.3035, 0.6439, 0.6409], ["O", 0.0327, 0.8756, 0.6966], ["Ta", 0.3044, 0.3373, 0.7216], ["Ta", 0.0567, 0.0628, 0.8292], ["O", 0.2361, 0.7456, 0.9197], ["O", 0.8176, 0.6293, 0.6415], ["B", 0.602, 0.0909, 0.9109], ["B", 0.5974, 0.2071, 0.8272], ["Ta", 0.6421, 0.9658, 0.6672], ["O", 0.8066, 0.1337, 0.6421], ["O", 0.4988, 0.5152, 0.9617], ["O", 0.2101, 0.0348, 0.8225], ["O", 0.8118, 0.8892, 0.9086], ["O", 0.017, 0.6942, 0.8019], ["O", 0.7938, 0.6045, 0.7652], ["Ta", 0.8379, 0.6916, 0.8055], ["Ta", 0.4832, 0.5321, 0.9205], ["Ta", 0.0895, 0.3766, 0.9289], ["O", 0.1207, 0.6373, 0.69], ["O", 0.6465, 0.1422, 0.8077], ["O", 0.664, 0.1355, 0.69], ["Ta", 0.1563, 0.4941, 0.6659], ["B", 0.0515, 0.283, 0.8511], ["O", 0.4888, 0.9907, 0.965], ["O", 0.6728, 0.8613, 0.9643], ["O", 0.1599, 0.8256, 0.9648], ["O", 0.187, 0.8497, 0.6439], ["O", 0.4996, 0.4934, 0.7346], ["O", 0.6285, 0.6454, 0.7943], ["O", 0.1678, 0.707, 0.7631], ["O", 0.8312, 0.1661, 0.965], ["O", 0.4721, 0.2045, 0.8231], ["Ta", 0.3685, 0.8417, 0.7592], ["O", 0.9849, 0.9395, 0.8641], ["O", 0.8974, 0.5004, 0.8627], ["O", 0.342, 0.0021, 0.7753], ["O", 0.9741, 0.1882, 0.9174], ["O", 0.4781, 0.4616, 0.6412], ["O", 0.5769, 0.0073, 0.751], ["Ta", 0.4316, 0.5997, 0.8093], ["O", 0.4293, 0.3987, 0.7945], ["O", 0.0281, 0.5054, 0.9627], ["O", 0.6429, 0.9919, 0.9168], ["O", 0.97, 0.998, 0.9637], ["O", 0.3163, 0.9041, 0.7146], ["O", 0.8787, 0.6579, 0.9623], ["O", 0.2283, 0.469, 0.8086], ["Ta", 0.0401, 0.6731, 0.9378], ["O", 0.6684, 0.8396, 0.6404], ["O", 0.4984, 0.798, 0.6875], ["O", 0.5075, 0.9845, 0.6416], ["Ta", 0.4986, 0.2158, 0.9356], ["O", 0.6419, 0.329, 0.9641], ["O", 0.5734, 0.2839, 0.7688], ["O", 0.1362, 0.2274, 0.8585], ["O", 0.879, 0.1919, 0.7697], ["O", 0.3485, 0.1978, 0.6414], ["Ta", 0.5928, 0.4734, 0.7673], ["O", 0.6616, 0.6083, 0.9028], ["O", 0.9994, 0.4897, 0.9095], ["O", 0.1244, 0.1869, 0.7], ["O", 0.7879, 0.4844, 0.6838], ["O", 0.4559, 0.3329, 0.9137], ["O", 0.991, 0.3487, 0.6898], ["O", 0.162, 0.3474, 0.6418], ["Ta", 0.0743, 0.3301, 0.7839], ["O", 0.006, 0.0099, 0.6418], ["O", 0.9127, 0.8972, 0.8067], ["O", 0.1554, 0.3388, 0.9647], ["B", 0.7643, 0.4963, 0.6546], ["O", 0.4005, 0.7127, 0.7342], ["O", 0.18, 0.3732, 0.7479], ["Ta", 0.8285, 0.0118, 0.9392], ["B", 0.4088, 0.6847, 0.7056], ["O", 0.4475, 0.0281, 0.9124], ["O", 0.464, 0.6312, 0.8468], ["Ta", 0.4251, 0.8321, 0.9341], ["O", 0.6867, 0.3637, 0.6401], ["O", 0.4228, 0.7664, 0.7917], ["O", 0.4821, 0.7097, 0.916], ["O", 0.0124, 0.4763, 0.7841], ["O", 0.0079, 0.4964, 0.6402], ["O", 0.0328, 0.3739, 0.8706], ["O", 0.6892, 0.2814, 0.8504], ["B", 0.409, 0.3301, 0.6561], ["Ta", 0.8478, 0.7685, 0.8833], ["O", 0.9756, 0.2263, 0.8249], ["Ta", 0.1778, 0.8269, 0.6863], ["Ta", 0.6965, 0.1815, 0.7676], ["O", 0.317, 0.5412, 0.6951], ["O", 0.7777, 0.6893, 0.8468]]}, "definitions": "The barrier for holes is the channel's valence edge less the insulator's, and that for electrons is the insulator's conduction edge less the channel's. By our own rule, the glass's valence edge passes over one filled level for every 20 anions, which in oxides usually puts it 0.2 to 0.7 eV under the highest, and with nitrogen can put it further. Its conduction edge passes over up to as many empty levels that are spread over fewer than ten atoms.", "run_times": ["r²SCAN and HSE06 on the channel's crystal (8 atoms): 8 s on 16 vCPUs (Intel Xeon).", "melt, quench and vibrations of the glass with PET-MAD, 6 runs (96 atoms): 1,229 to 2,830 s each on 4 vCPUs (AMD EPYC, Intel Xeon).", "r²SCAN relaxation of the glass in the DFT code, 6 runs (96 atoms): 150 to 1,438 s each on 16 vCPUs (AMD EPYC, Intel Xeon).", "levels of the glass in the DFT code, once with HSE06 and twice with dielectric-dependent PBE0, 6 runs (96 atoms): 156 to 413 s each on 16 vCPUs (AMD EPYC, Intel Xeon).", "melt and quench of the insulator on the channel with PET-MAD, 10 runs (276 atoms): 571 to 1,566 s each on 16 vCPUs (AMD EPYC, Intel Xeon).", "r²SCAN relaxation of the stack in the DFT code, 10 runs (372 atoms): 154 to 785 s each on 16 vCPUs (AMD EPYC, Intel Xeon)."]}